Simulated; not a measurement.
{"formula": "Hg3AsS4Cl", "space_group": "P6_3mc", "property": "refractive index and optical absorption", "method": {"name": "r²SCAN by independent particles, moved to HSE06's gap, without excitons, local fields, phonons or spin–orbit coupling", "program": "dft", "known_error": "In our tests on 54 crystals with direct gaps over 1.2 eV, it missed the refractive index measured below the gap by 3% on average, while Abbe numbers were about a quarter too high, and absorption near the edge was often only half the measured."}, "notes": ["Local fields would lower the index and the absorption most for light polarised perpendicular to its layers. In our tests on four layered semiconductors, that index less the one within the layers was 0.2 to 0.6 too high, so a large birefringence may be half the real one, and a small one many times too small or of the wrong sign. If p, d or f levels of Hg form a band edge, spin–orbit coupling mixes them, which can brighten a weak or forbidden transition, though not one that parity forbids, and can shrink the spread between polarisations.", "The onsets share the error of HSE06's gap. In our tests on 150 semiconductors to which it gave 1 to 4 eV, HSE06 missed the measured gap by 0.3 eV on average, and was up to about 1 eV too narrow in ionic ones.", "Coordinates of k are in the reciprocal axes of the conventional cell.", "The remaining notes are on the crystal's structure and ground state.", "The gap in r²SCAN is typically 20 to 30% too narrow, by our tests."], "caution": "The crystal's structure or ground state is in some doubt; see the notes after the results.", "structure": {"cell": {"a": 7.511, "c": 9.263}, "sites": [["Hg", "6c", 0.4967, 0.5033, 0], ["As", "2a", 0, 0, 0.0166], ["S", "2b", "1/3", "2/3", 0.1349], ["S", "6c", 0.1487, 0.8513, 0.3853], ["Cl", "2b", "1/3", "2/3", 0.7115]], "relaxed_in": "r²SCAN", "starting_structure": "a measured one from the Crystallography Open Database"}, "values": {"refractive_index_at_long_wavelengths": 2.54, "electronic_permittivity": 6.43, "refractive_index_at_589_nm": 2.76, "refractive_index_at_589_nm_by_polarisation": {"across c": 2.9, "along c": 2.46}, "birefringence_at_long_wavelengths": 0.34, "birefringence_at_589_nm": 0.446, "abbe_number": null, "onset_of_direct_absorption_at_1_per_μm_eV": 2.75, "onset_above_band_gap_eV": 0.42, "onset_of_direct_absorption_at_10_per_μm_eV": 3.01, "direct_absorption_at_589_nm_per_μm": 0, "efficiency_of_an_ideal_solar_cell_0.5_μm_thick_by_direct_absorption_percent": 6.6}, "measured": ["The measured optical gap is 2.41 eV, taken as an indirect gap, at room temperature, from a Tauc plot of absorption, on a single crystal, taken here to be of the form with space group P6_3mc (Xu et al., Inorganic Chemistry Frontiers, 2024).", "A measured optical gap includes the effect of vibrations, which usually narrow it, by as much as 1 eV in the widest gaps. The exciton's binding lowers it too, and only some calculations include that. It can lie above a calculated one where the gap is indirect or forbidden, or where it is read from a Tauc plot, which depends on the kind of transition that is assumed."], "ground_state": {"method": "r²SCAN", "program": "dft", "energy_above_hull_meV_per_atom": 11, "magnetic_order": "none"}, "notes_on_the_results": {"notes": ["Every transition is moved up by 0.60 eV, which makes the least direct gap 2.73 eV, as in HSE06. The band gap in HSE06 is 2.33 eV, and without phonons nothing is absorbed between the two.", "The transition across r²SCAN's least direct gap, at a point near k = (0.03, 0.03, 0), is weak: its Kane energy 2|p|²/m is 0.01 eV, as a mean over polarisations (0.02 across c and 0.00 along c). The first transition at that point whose mean Kane energy is 1 eV or more lies 0.12 eV higher.", "Some polarisation reaches 1 per μm at 2.74 eV, and at 2.91 eV all of them do, a spread of 0.17 eV. By axis, it is first reached at 2.74 eV across c and 2.91 eV along c.", "Up to 10 eV, the mean ε₂, smoothed by 0.1 eV, has peaks of 10 at 4.8 eV, 6.1 at 7.4 eV and 6.2 at 7.9 eV.", "The mean index rises by 0.2505 from 656 to 486 nm, for an Abbe number of 7.0, which doesn't count, since the crystal absorbs at or near those wavelengths.", "Sunlight (AM1.5G) offers 8.5 mA/cm² above the band gap of 2.33 eV, of which a film 500 nm thick on a mirror, with no reflection at its front, absorbs 3.6 by direct transitions. With only the radiative loss of a perfect absorber with that gap, a film's efficiency would be 6.6%. With so indirect a gap a real film also absorbs with a phonon's help, as silicon does, and could be far more efficient.", "The remaining notes are on the crystal's structure and ground state.", "Its volume ends 5% larger than in the measured structure from which it began, which is beyond the usual error."]}, "run_times": {"this_property": ["HSE06 single point with band energies (18 atoms, 3×3×3 k-mesh, bands at 5 k-points): 40 s on 16 vCPUs (AMD EPYC).", "r²SCAN single point with independent-particle optics, 2 runs (18 atoms, 48 k-points): 23 s (1 k-point for the optics, 32 empty bands) and 9.6 min (83 empty bands, k·p interpolation between the k-points) on 4 vCPUs (AMD EPYC).", "Together these used 50 vCPU-minutes."]}}